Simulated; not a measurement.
{"formula": "AgFeBr4", "space_group": "P-42c", "property": "magnetocrystalline anisotropy and orbital moments", "method": {"name": "r²SCAN with spin–orbit coupling, in the projected form, by second variation, without the spins' canting", "program": "dft", "known_error": "On insulators with first-row d³ or high-spin d⁵ ions in our tests, it missed the measured anisotropy by up to 0.35 meV per magnetic atom. On eight of those in the DFT code, second variation missed by up to 0.13 meV, which was half of that crystal's measured value, and gave the wrong sign for one with a tiny anisotropy. r²SCAN has no unique form for spins that can tilt. On 60 random magnets with small cells, in the DFT code but with older PAW data and coarser k-meshes, the spin–orbit part in its multicollinear form, which we trust less, differed from the projected form's by a median of 21%, and had the other sign for 6."}, "notes": ["These values belong to the calculated collinear order, which may well not be the real one, and another order would have others.", "The anisotropy is for 0 K, and includes the dipolar energy. We haven't tested the orbital moments against measurements.", "The remaining notes are on the crystal's structure and ground state.", "In our tests on five chlorides and bromides, the gap in r²SCAN with a U was up to 1.5 eV too narrow.", "r²SCAN+U+rVV10 can choose the wrong magnetic order, or give one to a crystal that really has none."], "caution": "The crystal's structure or ground state is in some doubt; see the notes after the results.", "values": {"anisotropy_constant_MJ_per_m3": -0.0041, "anisotropy_energy_meV_per_magnetic_atom": -0.0048, "easy_plane_at_right_angles_to": "c", "direction_is_clear_of_the_known_error": false, "orbital_moments_μB": {"spins along c": {"Fe": 0.067, "Br": 0.013}, "spins along a": {"Fe": 0.065, "Br": 0.013}}}, "structure": {"cell": {"a": 5.794, "c": 11.199}, "sites": [["Ag", "2e", 0, 0, 0], ["Fe", "2b", 0.5, 0, 0.25], ["Br", "8n", 0.2568, 0.2769, 0.6334]], "relaxed_in": "r²SCAN+U+rVV10 (U = 2.5 eV on Fe)", "starting_structure": "a calculated one from the Alexandria database"}, "ground_state": {"method": "r²SCAN+U+rVV10", "program": "dft", "energy_above_hull_meV_per_atom": 40, "magnetic_order": "antiferromagnetic"}, "notes_on_the_results": {"notes": ["In the calculated order, spins are parallel out to 5.79 Å, and opposed in all of the Fe–Fe pairs at 6.94 Å and in none at 8.19 Å. The real crystal's pattern can be another.", "Spin–orbit coupling is added to the collinear state by second variation. In r²SCAN the spin moments within atomic spheres are Fe ±3.77, Br ±0.14 μB. This calculation leaves out the U, so its moments and gap differ from the ground state's. Without spin–orbit coupling, and on a rough k-mesh, the gap is about 1.4 eV.", "The spins come out lying in the plane at right angles to c. Along c they cost 0.0048 meV per magnetic atom more, so K = −0.0041 MJ/m³, to within about 0.0001 from the k-points and their smearing. Within the plane, a is easier than [110] by 0.0007 meV per magnetic atom. K is less than semilocal functionals usually miss by in an insulator, so which direction is easier isn't settled.", "In meV per magnetic atom, the energy along a less that along c is made of +0.037 from spin–orbit coupling in second variation and −0.042 from the dipolar fields between the atoms (without a sample's shape). Half the change in each element's spin–orbit energy is Ag −0.046, Fe +0.019, Br +0.056. That splits what two elements cause together equally between them, and would add up to the first part if second order were exact.", "Orbital moments are means over a site's atoms, projected on orthogonalised (Löwdin) atomic orbitals, in second variation, and positive where parallel to the atom's spin.", "The dipolar part is summed over the spin density of the run without spin–orbit coupling. It leaves out each atom's field on itself, taking an atom to be all the points that lie nearest to it. With touching spheres as the atoms, it would be −0.041 meV per magnetic atom, in place of −0.042.", "In its projected form, r²SCAN sees the spin density only along the direction that is being tested, so a tilt of the spins away from that direction has no exchange field. Symmetry lets the spins cant when they lie along some of these directions. The projected form leaves out the energy of that canting, which can exceed the whole anisotropy, and reverse its sign. Second variation in the multicollinear form, which includes canting but can also give an ion a false anisotropy, above all one of spin ½, would make the whole energy along a less that along c −0.0178 meV per magnetic atom, in place of −0.0048.", "The finest k-mesh has 256 points, with a smearing of 0.05 eV. The directions are compared by their free energies at that smearing. The PAW data and the cutoff, of 561 eV, are the defaults of the DFT code.", "The remaining notes are on the crystal's structure and ground state.", "Another structure of this formula, one from the Materials Project in space group P2_1/c, lies 15 meV per atom below the crystal."]}, "run_times": {"this_property": ["r²SCAN single point (12 atoms, 32 k-points, spin-polarised): 58 s on 4 vCPUs (Intel Xeon).", "NumPy and SciPy, dipolar sum over the spin density: 27 s on 4 vCPUs (Intel Xeon).", "r²SCAN single point with force-theorem magnetic anisotropy, continued from the converged state, 3 runs (12 atoms, 32 k-points, spin-polarised): from 2.4 min to 8.1 min (256-point k-mesh for the non-self-consistent bands) on 4 vCPUs (Intel Xeon), summing to 18 min.", "Together these used 76 vCPU-minutes."]}}